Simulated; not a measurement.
{"material": "Pm-3m AuZn(110) on Pm-3m BaMoO₃(100)", "family": "joints between two conductors", "design": {"substrate": "BaMoO3", "film": "AuZn", "fit": 1}, "method": "One abrupt interface between two stoichiometric slabs in vacuum, at 0 K, with the film strained to the substrate. Indices are on the axes of each space group's standard setting. Each crystal was relaxed beforehand in r²SCAN+rVV10 in VASP. The learned potential PET-MAD ranked its faces and endings, and with D3 chose the arrangement, and but for magnetic metals and some other magnets set the film's thinning and inner displacements and each slab's far face, which DFT holds as they are. r²SCAN+rVV10 in our DFT code (PAW, 480 eV, dipole correction) relaxed up to 6 Å on each side of the interface, and the same atoms of each slab alone, for up to three pairs of endings. The values are those of the pair with the highest work of separation less the cost of its two cuts, which is the potential's less what the bare slabs gain in DFT.", "check_against_measurements": {"summary": "The works were compared with published values for 30 pairs. The 6 pairs of solid elements, whose values rest on estimated surface energies, were 0.27 J/m² off (root mean square), but the 24 of a metal on a carbide, nitride or boride, mostly measured as liquid drops and then raised by 28% (the median by which the solid metals' calculated surface energies exceed their liquids' measured surface tensions), were 1.3 J/m² too high on average, and their differences hardly beat predicting none (1.15 against 1.26 J/m²). The work functions of 41 faces, nearly all of elements, were 0.31 eV off, and 0.11 eV too low on average. Works between other compounds, and the distance, are unchecked. About a fifth of the library was added after this comparison: most of its magnets, ordered alloys and semimetals, every crystal of over 24 atoms, and those with Pr, Nd or a noble gas.", "properties": {"work of separation": {"bar": "missed, with an error in a change of 1.18 J/m², against a bar of 0.45 and 1.44 for predicting no change", "least_change_taken_as_resolved": "1.45 J/m²"}, "contact potential": {"bar": "missed, with an error in a change of 0.41 eV, against a bar of 0.30 and 0.82 for predicting no change", "least_change_taken_as_resolved": "0.45 eV"}}}, "warnings": ["Nothing tests how far the two crystals would react in time, or whether this interface could be grown. Other faces, endings or oxygen contents can give very different values."], "substrate": {"formula": "BaMoO3", "space_group": "Pm-3m", "lattice_lengths_A": [4.03, 4.03, 4.03], "face": "(100)", "cells_in_the_ending": 1, "outer_planes_before_relaxing": "MoO₂, BaO at 2.0 Å", "on_the_relaxed_bare_face": "each element's outermost atom lies at a depth of 0.0 Å for O, 0.1 Å for Mo and 1.9 Å for Ba", "bare_work_function_eV": 3.26}, "film": {"formula": "AuZn", "space_group": "Pm-3m", "lattice_lengths_A": [3.14, 3.14, 3.14], "face": "(110)", "cells_in_the_ending": 1, "outer_planes_before_relaxing": "AuZn, AuZn at 2.2 Å", "on_the_relaxed_bare_face": "each element's outermost atom lies at a depth of 0.0 Å for Zn and 0.1 Å for Au", "note": "The lattice lengths are the unstrained crystal's, and the bare levels the strained film's.", "bare_work_function_eV": 4.92}, "fit": "6 cells of AuZn(110) on 5 of BaMoO₃(100), with [001] along [012], in 81.2 Å² and 147 atoms; the film is strained by +1.5% and −4.3% in the plane and +2.6% along its normal", "values": {"work_of_separation_J_per_m2": 1.3, "shortest_distance_across_A": 2.34, "contact_potential_eV": 1.66}, "standard_errors": {}, "definitions": {"work_of_separation_J_per_m2": "The energy to part the interface into two relaxed slabs, with the film still strained.", "shortest_distance_across_A": "The shortest distance between an atom of the substrate and one of the film.", "contact_potential_eV": "The film's work function less the substrate's, on the bare faces that join."}, "search": ["the learned potential PET-MAD, with D3's dispersion, relaxed 32 placings of 2 pairs of endings, and has a work of separation of 1.33 J/m² for this one", "BaMoO₃ ends, before relaxing and in one cell of its face, in MoO₂, BaO at 2.0 Å", "AuZn ends, before relaxing and in one cell of its face, in AuZn, AuZn at 2.2 Å"], "other_endings": ["in the same DFT with BaMoO₃ ending in BaO, MoO₂ at 2.0 Å, which ranks 0.08 J/m² behind: contact potential +3.37 eV and work of separation 1.23 J/m², with a bare work function of 1.56 eV for BaMoO₃ and Au–Ba nearest across (its joined cell's furthest atom, of Zn, moved 0.23 Å)"], "bonding": "shortest distance across 2.34 Å (Zn–O, the film's atom first); contacts within 1.17 times their covalent radii and 0.7 Å of both atoms' shortest: Zn–Mo 6.2 per nm² at 2.74–3.19 Å, Au–Mo 7.4 per nm² at 2.77–3.30 Å", "structure": {"cell_A": [[4.03, 8.06, 0.0], [-8.06, 4.03, 0.0], [0.0, 0.0, 38.4]], "symbols": "Ba O Mo O O Ba O Mo O O Ba O Mo O O Ba O Mo O O Ba O Mo O O Ba O Mo O O Ba O Mo O O Ba O Mo O O Ba O Mo O O Ba O Mo O O Ba O Mo O O Ba O Mo O O Ba O Mo O O Ba O Mo O O Ba O Mo O O Au Zn Au Zn Au Zn Au Zn Au Zn Au Zn Au Zn Au Zn Au Zn Au Zn Au Zn Au Zn Au Zn Au Zn Au Zn Au Zn Au Zn Au Zn Au Zn Au Zn Au Zn Au Zn Au Zn Au Zn Au Zn Au Zn Au Zn Au Zn Au Zn Au Zn Au Zn Au Zn Au Zn Au Zn Au Zn Au Zn", "substrate_atoms": 75, "positions_from_the_learned_potential_A": [[-4.03, 4.03, 7.25], [-2.01, 6.04, 7.17], [-2.02, 6.04, 9.18], [-4.03, 6.04, 9.17], [-2.01, 4.03, 9.16], [-4.03, 4.03, 11.22], [-2.01, 6.05, 11.22], [-2.02, 6.04, 13.22], [-4.03, 6.05, 13.21], [-2.02, 4.03, 13.21], [-4.06, 4.07, 15.31], [-2.01, 6.04, 15.24], [-2.02, 6.04, 17.3], [-4.04, 6.18, 17.29], [-2.06, 4.03, 17.16], [-4.03, 8.06, 7.25], [-2.01, 10.07, 7.17], [-2.02, 10.07, 9.18], [-4.03, 10.07, 9.17], [-2.01, 8.06, 9.16], [-4.03, 8.06, 11.22], [-2.01, 10.08, 11.22], [-2.02, 10.08, 13.22], [-4.03, 10.08, 13.2], [-2.01, 8.06, 13.21], [-4.01, 8.05, 15.27], [-2.04, 10.11, 15.2], [-1.96, 10.02, 17.23], [-4.02, 10.05, 17.17], [-1.96, 8.07, 17.16], [-4.03, 12.09, 7.25], [-6.04, 6.04, 7.17], [-6.05, 6.04, 9.18], [0.0, 2.01, 9.17], [-6.04, 4.03, 9.16], [4.03, 8.06, 11.22], [-6.04, 6.05, 11.22], [-6.05, 6.04, 13.22], [-0.0, 2.01, 13.2], [-6.05, 4.03, 13.2], [4.03, 8.06, 15.34], [-6.04, 6.02, 15.21], [-6.12, 6.13, 17.24], [-0.01, 2.05, 17.17], [-6.0, 4.05, 17.3], [0.0, 4.03, 7.25], [2.02, 6.04, 7.17], [2.01, 6.04, 9.18], [0.0, 6.04, 9.17], [-6.04, 8.06, 9.16], [-0.0, 4.03, 11.22], [2.02, 6.05, 11.22], [2.02, 6.04, 13.22], [-0.0, 6.04, 13.21], [-6.04, 8.06, 13.21], [-0.04, 4.04, 15.27], [2.01, 6.07, 15.21], [2.08, 5.97, 17.24], [0.01, 5.92, 17.29], [2.01, 4.03, 17.1], [0.0, 8.06, 7.25], [-2.01, 2.01, 7.17], [-2.02, 2.01, 9.18], [0.0, 10.07, 9.17], [2.02, 8.06, 9.16], [-0.0, 8.06, 11.22], [-2.01, 2.02, 11.22], [-2.02, 2.01, 13.22], [-0.0, 10.07, 13.22], [2.02, 8.06, 13.2], [0.02, 8.02, 15.3], [-1.99, 1.98, 15.2], [-2.07, 2.06, 17.22], [-0.0, 10.07, 17.1], [1.96, 8.04, 17.3], [-1.88, 10.99, 31.16], [-4.57, 10.66, 31.23], [-3.89, 12.0, 28.86], [-2.55, 9.65, 28.9], [-1.88, 10.99, 26.61], [-4.57, 10.66, 26.61], [-3.88, 12.0, 24.39], [-2.56, 9.61, 24.25], [-5.98, 3.07, 22.11], [-4.72, 10.63, 22.25], [-4.03, 12.08, 20.21], [-2.75, 9.77, 19.81], [2.15, 8.98, 31.16], [-0.54, 8.64, 31.23], [0.14, 9.99, 28.86], [1.48, 7.64, 28.9], [2.15, 8.98, 26.61], [-0.54, 8.64, 26.61], [0.14, 9.98, 24.33], [1.49, 7.6, 24.34], [1.94, 8.98, 22.09], [-0.78, 8.74, 22.07], [-0.02, 10.06, 19.79], [1.48, 7.88, 19.38], [-3.22, 8.31, 31.16], [-5.91, 7.97, 31.23], [-5.24, 9.32, 28.86], [-3.89, 6.96, 28.9], [-3.22, 8.31, 26.61], [-5.91, 7.97, 26.61], [-5.2, 9.28, 24.45], [-3.86, 6.96, 24.26], [-3.48, 8.29, 21.85], [1.99, 4.02, 22.22], [2.58, 5.41, 19.92], [-4.1, 6.85, 19.39], [0.81, 6.29, 31.16], [-1.88, 5.95, 31.23], [-1.21, 7.3, 28.86], [0.14, 4.95, 28.9], [0.81, 6.29, 26.61], [-1.88, 5.96, 26.61], [-1.18, 7.31, 24.4], [0.14, 4.95, 24.27], [0.62, 6.43, 21.98], [-2.04, 6.04, 22.19], [-1.45, 7.35, 19.89], [0.03, 5.22, 19.4], [-4.57, 5.62, 31.16], [-7.25, 5.28, 31.23], [-6.58, 6.63, 28.86], [-5.24, 4.28, 28.9], [-4.57, 5.62, 26.61], [-7.25, 5.29, 26.61], [-6.56, 6.63, 24.46], [-5.21, 4.3, 24.34], [-4.69, 5.63, 21.98], [0.66, 1.44, 22.25], [-6.66, 6.69, 19.92], [-5.53, 4.2, 19.37], [-0.54, 3.6, 31.16], [-3.22, 3.27, 31.23], [-2.55, 4.61, 28.86], [-1.21, 2.26, 28.9], [-0.54, 3.61, 26.61], [-3.22, 3.27, 26.61], [-2.53, 4.59, 24.39], [-1.19, 2.29, 24.27], [-0.6, 3.77, 21.87], [-3.29, 3.32, 22.07], [-2.63, 4.7, 19.9], [-1.31, 2.31, 19.82]], "relaxed_positions_A": [[-4.03, 4.03, 7.25], [-2.01, 6.04, 7.17], [-2.02, 6.04, 9.18], [-4.03, 6.04, 9.17], [-2.01, 4.03, 9.16], [-4.03, 4.03, 11.22], [-2.01, 6.05, 11.22], [-2.02, 6.04, 13.21], [-4.03, 6.04, 13.2], [-2.02, 4.03, 13.2], [-4.04, 4.06, 15.32], [-2.02, 6.04, 15.21], [-2.02, 6.04, 17.3], [-4.04, 6.12, 17.25], [-2.04, 4.0, 17.16], [-4.03, 8.06, 7.25], [-2.01, 10.07, 7.17], [-2.02, 10.07, 9.18], [-4.03, 10.07, 9.17], [-2.01, 8.06, 9.16], [-4.03, 8.06, 11.22], [-2.01, 10.08, 11.22], [-2.02, 10.08, 13.2], [-4.03, 10.07, 13.19], [-2.01, 8.06, 13.2], [-4.02, 8.06, 15.31], [-2.03, 10.1, 15.18], [-1.99, 10.06, 17.24], [-4.03, 10.08, 17.16], [-2.0, 8.09, 17.15], [-4.03, 12.09, 7.25], [-6.04, 6.04, 7.17], [-6.05, 6.04, 9.18], [0.0, 2.01, 9.17], [-6.04, 4.03, 9.16], [4.03, 8.06, 11.22], [-6.04, 6.05, 11.22], [-6.05, 6.04, 13.21], [-0.0, 2.01, 13.19], [-6.05, 4.03, 13.19], [4.03, 8.06, 15.33], [-6.04, 6.02, 15.18], [-6.08, 6.09, 17.26], [-0.0, 2.0, 17.15], [-6.0, 4.03, 17.3], [0.0, 4.03, 7.25], [2.02, 6.04, 7.17], [2.01, 6.04, 9.18], [0.0, 6.04, 9.17], [-6.04, 8.06, 9.16], [-0.0, 4.03, 11.22], [2.02, 6.05, 11.22], [2.01, 6.05, 13.21], [0.0, 6.04, 13.2], [-6.05, 8.06, 13.2], [-0.02, 4.03, 15.31], [2.01, 6.07, 15.18], [2.05, 6.0, 17.26], [0.0, 5.97, 17.26], [2.01, 4.03, 17.1], [0.0, 8.06, 7.25], [-2.01, 2.01, 7.17], [-2.02, 2.01, 9.18], [0.0, 10.07, 9.17], [2.02, 8.06, 9.16], [-0.0, 8.06, 11.22], [-2.01, 2.02, 11.22], [-2.01, 2.01, 13.2], [-0.0, 10.07, 13.2], [2.02, 8.06, 13.19], [0.0, 8.03, 15.32], [-2.0, 1.99, 15.17], [-2.04, 2.02, 17.23], [0.0, 10.07, 17.14], [1.97, 8.06, 17.29], [-1.9, 11.01, 31.15], [-4.59, 10.67, 31.22], [-3.92, 12.02, 28.85], [-2.57, 9.66, 28.89], [-1.9, 11.01, 26.61], [-4.59, 10.67, 26.61], [-3.81, 11.97, 24.42], [-2.47, 9.6, 24.29], [-6.06, 3.11, 22.13], [-4.74, 10.71, 22.22], [-4.07, 12.1, 20.09], [-2.74, 9.78, 19.86], [2.13, 8.99, 31.15], [-0.56, 8.65, 31.22], [0.11, 10.0, 28.85], [1.46, 7.65, 28.89], [2.13, 8.99, 26.61], [-0.56, 8.66, 26.61], [0.21, 9.94, 24.37], [1.58, 7.57, 24.37], [1.93, 9.0, 22.12], [-0.79, 8.78, 22.09], [-0.05, 10.07, 19.83], [1.34, 7.8, 19.56], [-3.24, 8.32, 31.15], [-5.93, 7.98, 31.22], [-5.26, 9.33, 28.85], [-3.92, 6.98, 28.89], [-3.24, 8.32, 26.61], [-5.93, 7.99, 26.61], [-5.12, 9.24, 24.42], [-3.78, 6.92, 24.32], [-3.48, 8.35, 21.96], [1.95, 4.04, 22.18], [2.56, 5.45, 19.93], [-4.1, 7.01, 19.59], [0.79, 6.3, 31.15], [-1.9, 5.97, 31.22], [-1.23, 7.31, 28.85], [0.11, 4.96, 28.89], [0.79, 6.31, 26.61], [-1.9, 5.97, 26.61], [-1.11, 7.28, 24.41], [0.23, 4.91, 24.32], [0.59, 6.43, 22.09], [-2.08, 6.07, 22.19], [-1.42, 7.36, 19.91], [-0.01, 5.09, 19.58], [-4.59, 5.63, 31.15], [-7.28, 5.3, 31.22], [-6.6, 6.64, 28.85], [-5.26, 4.29, 28.89], [-4.59, 5.63, 26.61], [-7.27, 5.3, 26.61], [-6.49, 6.6, 24.42], [-5.12, 4.24, 24.37], [-4.73, 5.67, 22.11], [0.59, 1.41, 22.22], [-6.68, 6.66, 19.92], [-5.44, 4.29, 19.56], [-0.56, 3.62, 31.15], [-3.25, 3.28, 31.22], [-2.57, 4.63, 28.85], [-1.23, 2.28, 28.89], [-0.56, 3.62, 26.61], [-3.24, 3.28, 26.61], [-2.44, 4.55, 24.38], [-1.12, 2.23, 24.31], [-0.67, 3.77, 21.98], [-3.36, 3.33, 22.08], [-2.69, 4.74, 19.92], [-1.38, 2.32, 19.87]], "largest_force_eV_per_A": 0.04}, "run_times": ["structure search with the learned potential PET-MAD and D3 (147 atoms): 285 s on 16 vCPUs (AMD EPYC).", "r²SCAN+rVV10 relaxation of a slab in our DFT code, 3 runs (75 to 147 atoms): 159 to 2,583 s each on 16 vCPUs (AMD EPYC).", "r²SCAN+rVV10 single point of a slab in our DFT code, 3 runs (75 to 147 atoms): 138 to 5,815 s each on 16 vCPUs (AMD EPYC, Intel Xeon).", "r²SCAN+rVV10 relaxation of a slab in our DFT code, 2 runs (72 to 147 atoms): 50 to 363 s each on 16 vCPUs (AMD EPYC).", "r²SCAN+rVV10 single point of a slab in our DFT code, 2 runs (72 to 147 atoms): 86 to 413 s each on 16 vCPUs (AMD EPYC, Intel Xeon)."]}